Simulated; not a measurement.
{"formula": "ScCuAg", "space_group": "P4/nmm", "property": "plasma frequency and Fermi velocity", "method": {"name": "r²SCAN", "program": "The DFT code and BoltzTraP2 26.3.1", "known_error": "In our tests on 28 metals, its plasma frequencies missed the measured ones by 13% in the median and were mostly too high, most of all in the magnets Fe and FeSn, at 1.7 and 2.6 times the measured."}, "notes": ["BoltzTraP2 interpolated the bands from 192 irreducible k-points. The sums over the Fermi surface are at 300 K, without spin–orbit coupling. The plasma frequency is Drude's, unscreened. All electrons are taken to have one mean free path λ, which isn't calculated. Correlations that make electrons heavier are left out."], "structure": {"origin_choice": 2, "cell": {"a": 3.402, "c": 8.678}, "sites": [["Sc", "2c", 0.25, 0.25, 0.2309], ["Cu", "2c", 0.25, 0.25, 0.9257], ["Ag", "2c", 0.25, 0.25, 0.5892]], "relaxed_in": "r²SCAN", "starting_structure": "a calculated one from the Open Quantum Materials Database"}, "values": {"plasma_frequency_eV": 4.03, "rms_fermi_velocity_1e5_m_per_s": 5.57, "resistivity_times_mean_free_path_1e-16_ohm_m2": 17.5, "lowest_plasma_frequency_eV": 3.27, "highest_plasma_frequency_eV": 4.37, "resistivity_times_mean_free_path_along_best_axis_1e-16_ohm_m2": 14.7, "resistivity_times_mean_free_path_along_worst_axis_1e-16_ohm_m2": 28.0}, "ground_state": {"method": "r²SCAN", "program": "dft", "energy_above_hull_meV_per_atom": 19, "magnetic_order": "none"}, "notes_on_the_results": {"notes": ["The plasma frequency is 4.37 eV in the ab plane and 3.27 along c, with a root mean square of 4.03. On their own k-mesh, these sums have 0.34 states per eV and atom at the Fermi level.", "The resistivity times λ is 14.7 × 10⁻¹⁶ Ω m² in the ab plane and 28.0 along c, with a harmonic mean of 17.5."]}, "run_times": {"this_property": ["r²SCAN single point with band energies, 3 runs (6 atoms, 432 k-points): from 13 s (bands at 84 k-points) to 27 s (bands at 320 k-points) on 4 vCPUs (AMD EPYC), summing to 57 s.", "BoltzTraP2, band interpolation and Boltzmann transport, 2 runs (6 atoms, 3 bands): 6 s (84 irreducible k-points) and 8 s (192 irreducible k-points) on 4 vCPUs (AMD EPYC).", "Together these used 4.7 vCPU-minutes."]}}